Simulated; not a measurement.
{"formula": "MnAgAl2", "space_group": "P4/mmm", "property": "relaxed structure and formation energy", "method": {"name": "r²SCAN", "program": "dft", "known_error": "On magnetic metals in our tests, it missed measured formation enthalpies by 0.08 eV per atom and volumes by 2% on average. Its competing phases and elements may have used any of our builds. Put on one zero, their energies agreed within 0.13 meV per atom in nine of ten, but about one magnetic run in fifty ended in another state."}, "notes": ["A learned potential took the relaxation's first steps, and DFT finished it. No distortion of lower symmetry was looked for, except any that an order of spins or orbitals brings, so the crystal may be unstable against one.", "The hull is built from a list of measured and predicted phases of these elements, in the same method. Most of those were relaxed by a learned potential and then loosely by DFT, which in a few left the potential's cell as it was.", "In our tests the cohesive energies of 22 transition metals missed by 0.4 eV per atom on average, and a compound carries its elements' errors in proportion.", "The states at the Fermi level are averaged over about 0.1 eV.", "The formation energy is relative to antiferromagnetic δ-Mn (lower in r²SCAN than its usual form), fcc Ag and fcc Al.", "Our list of phases has no other structure of this formula, so none was compared.", "r²SCAN can give a metal moments that are too large, or that the real one lacks, and can choose the wrong order."], "structure": {"cell": {"a": 2.826, "c": 7.503}, "sites": [["Mn", "1a", 0, 0, 0], ["Ag", "1b", 0, 0, 0.5], ["Al", "2h", 0.5, 0.5, 0.2296]], "relaxed_in": "r²SCAN", "before_relaxation": {"source": "a calculated one from the Alexandria database", "space_group": "P4/mmm", "cell": {"a": 2.813, "c": 7.505}, "sites": [["Mn", "1a", 0, 0, 0], ["Ag", "1b", 0, 0, 0.5], ["Al", "2h", 0.5, 0.5, 0.2192]]}}, "values": {"formation_energy_eV_per_atom": -0.183, "energy_above_hull_meV_per_atom": 27, "cohesive_energy_eV_per_atom": 3.5, "band_gap_eV": 0.0, "states_at_fermi_level_per_eV_per_atom": 0.26, "unenhanced_sommerfeld_coefficient_mJ_per_K2_per_mol_of_atoms": 0.6, "density_g_per_cm3": 6.01, "volume_Å3_per_atom": 14.98, "magnetic_order": "antiferromagnetic", "kind_of_order_is_decided_in_this_method": true, "net_moment_μB_per_formula_unit": 0.0, "dimensions_of_bonding": 3, "is_polar": false, "nearest_neighbours_Å": {"Mn–Al": 2.64, "Ag–Ag": 2.83}, "neighbours": {"Mn": "8 Al at 2.64 Å and 4 Mn at 2.83 Å [cuboctahedron]", "Ag": "4 Ag at 2.83 Å and 8 Al at 2.85 Å [cuboctahedron]", "Al": "4 Mn at 2.64 Å, 4 Al at 2.83 Å and 4 Ag at 2.85 Å [cuboctahedron]"}, "shortest_distances_of_other_pairs_Å": {"Mn–Ag": 3.75}, "lowest_mixture_of_other_formulas": [{"formula": "Mn3Al5", "space_group": "I4/mmm", "share_of_atoms": 0.633, "formation_energy_eV_per_atom": -0.283, "structure_is_from": "Alexandria"}, {"formula": "Ag4Al", "space_group": "P2_13", "share_of_atoms": 0.312, "formation_energy_eV_per_atom": -0.062, "structure_is_by_analogy": true}, {"formula": "Mn3Al10", "space_group": "P6_3/mmc", "share_of_atoms": 0.054, "formation_energy_eV_per_atom": -0.214, "structure_is_from": "the Materials Project"}], "energy_above_that_mixture_meV_per_atom": 27}, "notes_on_the_results": {"notes": ["Its electrons could fill whole bands, but these overlap the next by at least 1.93 eV."]}, "run_times": {"relaxation_and_ground_state": ["The learned potential PET-OMat, first guess at the structure, which DFT may not use (4 atoms): 8 s on 4 vCPUs (AMD EPYC).", "r²SCAN single point, 12 runs (spin-polarised): from 8 s (4 atoms, 144 k-points) to 37 s (16 atoms, 162 k-points, light settings) on 4 vCPUs (Intel Xeon), summing to 3.0 min.", "r²SCAN single point, 4 runs (spin-polarised): from 6 s (8 atoms, 720 k-points) to 21 s (8 atoms, 1,734 k-points) on 16 vCPUs (Intel Xeon), summing to 59 s.", "r²SCAN relaxation (4 atoms, 845 k-points, spin-polarised, 8 steps): 23 s on 4 vCPUs (Intel Xeon).", "r²SCAN relaxation, 4 runs (spin-polarised): from 5 s (8 atoms, 300 k-points, 6 steps) to 25 s (8 atoms, 1,734 k-points, 4 steps) on 16 vCPUs, summing to 50 s.", "r²SCAN single point with band energies (8 atoms, 1,734 k-points, bands at 198 k-points, spin-polarised): 26 s on 16 vCPUs (Intel Xeon).", "Together these used 50 vCPU-minutes."]}}